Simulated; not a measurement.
{"formula": "BaCuCrS3", "space_group": "Cmcm", "property": "electric field gradients and quadrupole couplings", "method": {"name": "r²SCAN", "program": "dft", "known_error": "In our tests on 74 crystals, none a known magnet or with a U, 83 quadrupole couplings lay typically 10% from the measured ones, but small ones can be far off, and in four salts with nearly degenerate d orbitals Fe's Mössbauer splittings were mostly 1.6 to 3 times too large."}, "notes": ["The gradients are for atoms at rest. Vzz is the tensor's principal value of largest size. A coupling is the size of eQVzz/h, for the isotope's tabulated quadrupole moment Q (Stone, IAEA, INDC(NDS)-0833, 2021). A site's number counts its element's sites in the structure's order.", "The gradients are those of the magnetic state, whose order, uneven filling of the orbitals or slight distortion can give a site a gradient or an asymmetry that the structure's symmetry forbids. Where it makes a site's atoms differ, the largest is given. An NQR line leaves out the hyperfine field of that order, which would split it.", "The remaining notes are on the crystal's structure and ground state.", "r²SCAN can choose the wrong magnetic order, or give one to a crystal that really has none."], "caution": "Some of these results are doubtful; see the notes after them.", "values": {"sites": {"Ba": {"Vzz_1e21_V_per_m2": 7.07, "asymmetry": 0.6, "isotope": "137Ba", "quadrupole_coupling_size_MHz": 40.4, "highest_NQR_line_MHz": 21.4}, "Cu": {"Vzz_1e21_V_per_m2": 0.68, "asymmetry": 0.73, "Vzz_axis": "along a", "isotope": "63Cu", "quadrupole_coupling_size_MHz": 3.63, "highest_NQR_line_MHz": 1.97}, "Cr": {"Vzz_1e21_V_per_m2": 1.08, "asymmetry": 0.43, "isotope": "53Cr", "quadrupole_coupling_size_MHz": 3.91, "highest_NQR_line_MHz": 2.01}, "S1": {"Vzz_1e21_V_per_m2": 4.03, "asymmetry": 0.28, "isotope": "33S", "quadrupole_coupling_size_MHz": 6.76, "highest_NQR_line_MHz": 3.42}, "S2": {"Vzz_1e21_V_per_m2": -3.02, "asymmetry": 0.87, "isotope": "33S", "quadrupole_coupling_size_MHz": 5.07, "highest_NQR_line_MHz": 2.84}}}, "structure": {"cell": {"a": 3.823, "b": 13.205, "c": 9.531}, "sites": [["Ba", "4c", 0, 0.2518, 0.25], ["Cu", "4c", 0, 0.5327, 0.25], ["Cr", "4a", 0, 0, 0], ["S", "4c", 0, 0.9387, 0.25], ["S", "8f", 0, 0.3799, 0.5446]], "relaxed_in": "r²SCAN", "starting_structure": "a calculated one from the Alexandria database"}, "ground_state": {"method": "r²SCAN", "program": "dft", "energy_above_hull_meV_per_atom": 21, "magnetic_order": "ferromagnetic"}, "notes_on_the_results": {"notes": ["By Löwdin's projections, Cu's d orbitals hold 9.74 electrons, and dxy + dx²−y² − (dxz + dyz)/2 − dz² is +0.01, with z along the axis of Vzz. These counts move charge from anions to cations, so they compare only between sites with like neighbours, and to about 0.03 electron. A positive imbalance makes Vzz more positive, but uneven p orbitals, which aren't counted, often outweigh it.", "Where the asymmetry is near 1, Vzz's sign and axis say little.", "The remaining notes are on the crystal's structure and ground state.", "Calculated moments can open a gap as narrow as this crystal's in one that is really a metal, as r²SCAN's do in TaSe₂, though a real gap may also be wider."]}, "run_times": {"this_property": ["r²SCAN single point with electric field gradients (12 atoms, 160 k-points, spin-polarised): 71 s on 4 vCPUs (AMD EPYC).", "r²SCAN single point (12 atoms, 160 k-points, spin-polarised): 86 s on 4 vCPUs (AMD EPYC).", "Together these used 10 vCPU-minutes."]}}